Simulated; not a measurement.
{"formula": "GeP2", "space_group": "Pa-3", "property": "electric field gradients and quadrupole couplings", "method": {"name": "r²SCAN", "program": "dft", "known_error": "In our tests on 74 crystals, 83 quadrupole couplings of various elements lay typically 10% from the measured ones, and within 25% four times in five, though small ones can be far off."}, "notes": ["The gradients are for atoms at rest. Vzz is the tensor's principal value of largest size. A coupling is the size of eQVzz/h, for the isotope's tabulated quadrupole moment Q (Stone, IAEA, INDC(NDS)-0833, 2021)."], "caution": "Some of these results are doubtful; see the notes after them.", "values": {"sites": {"Ge": {"Vzz_1e21_V_per_m2": -0.33, "asymmetry": 0.0, "Vzz_axis": "along ⟨111⟩", "isotope": "73Ge", "quadrupole_coupling_size_MHz": 1.59, "highest_NQR_line_MHz": 0.264}, "P": {"Vzz_1e21_V_per_m2": 2.34, "asymmetry": 0.0}}}, "structure": {"cell": {"a": 5.967}, "sites": [["Ge", "4a", 0, 0, 0], ["P", "8c", 0.3974, 0.3974, 0.3974]], "relaxed_in": "r²SCAN", "starting_structure": "a calculated one from the Alexandria database"}, "ground_state": {"method": "r²SCAN", "program": "dft", "energy_above_hull_meV_per_atom": 94, "magnetic_order": "none"}, "notes_on_the_results": {"notes": ["Among the atoms of Ge, Vzz lies along 4 different directions.", "By Löwdin's projections, Ge's p orbital along the axis of Vzz holds 0.82 electrons, and the two across it 0.80 each on average. These counts move charge from anions to cations, so they compare only between sites with like neighbours, and to about 0.03 electron. In our tests an imbalance of under 0.2 electron followed the gradient poorly.", "At P, a coarser mesh of k-points may change the gradient by up to a quarter, or by 0.04 × 10²¹ V/m² where it is small.", "The remaining notes are on the crystal's structure and ground state.", "Another structure of this formula, one built by analogy with a form of SiP₂, in space group Pbam, whose strongest bonds, judged by their lengths, form layers, lies 93 meV per atom below the crystal."]}, "run_times": {"this_property": ["r²SCAN single point with electric field gradients, 2 runs (12 atoms): 9 s (432 k-points) and 26 s (864 k-points) on 4 vCPUs (Intel Xeon).", "r²SCAN single point (12 atoms, 432 k-points): 13 s on 4 vCPUs (Intel Xeon).", "Together these used 3.2 vCPU-minutes."]}}